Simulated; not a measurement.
{"formula": "Sc3Fe7Ga2", "space_group": "R-3m", "property": "magnetocrystalline anisotropy and orbital moments", "method": {"name": "r²SCAN with spin–orbit coupling, in the projected form, by second variation, summed by tetrahedra, without the spins' canting", "program": "dft", "known_error": "On 20 ferromagnetic metals in our tests, given their measured structures and orders, it had the measured easy direction for 16 and the anisotropy constant within a factor of two for 10, but another order can reverse its sign. r²SCAN has no unique form for spins that can tilt. On 60 random magnets with small cells, in the DFT code but with smearing, older PAW data and coarser k-meshes, the spin–orbit part in its multicollinear form, which we trust less, differed from the projected form's by a median of 21%, and had the other sign for 6."}, "notes": ["The anisotropy is for 0 K, and includes the dipolar energy. We haven't tested the orbital moments against measurements.", "An element's sites are numbered as they come in the structure.", "The remaining notes are on the crystal's structure and ground state.", "r²SCAN puts the magnetic metals Cr, Fe and Co too low in energy beside many of their compounds, so one that has been made can seem unstable, most of all where that element is among its competing phases.", "r²SCAN can give a metal moments that are too large, or that the real one lacks, and can choose the wrong order."], "structure": {"cell": {"a": 5.04, "c": 23.978}, "sites": [["Sc", "3a", 0, 0, 0], ["Sc", "6c", 0, 0, 0.1416], ["Fe", "3b", 0, 0, 0.5], ["Fe", "18h", 0.1665, 0.8335, 0.2488], ["Ga", "6c", 0, 0, 0.3328]], "relaxed_in": "r²SCAN", "starting_structure": "a guess, made by putting other elements into a known structure and scaling its cell"}, "values": {"anisotropy_constant_MJ_per_m3": -0.08, "anisotropy_energy_meV_per_magnetic_atom": -0.013, "easy_plane_at_right_angles_to": "c", "direction_is_clear_of_the_k_point_error": true, "field_that_turns_it_out_of_the_plane_T": 0.23, "spin_magnetisation_T": 0.86, "orbital_moments_μB": {"spins along c": {"Sc1": -0.01, "Sc2": -0.002, "Fe1": 0.03, "Fe2": 0.047, "Ga": 0.0}, "spins along a": {"Sc1": -0.016, "Sc2": -0.005, "Fe1": 0.043, "Fe2": 0.046, "Ga": -0.002}}}, "ground_state": {"method": "r²SCAN", "program": "dft", "energy_above_hull_meV_per_atom": 46, "magnetic_order": "ferrimagnetic"}, "notes_on_the_results": {"notes": ["Spin–orbit coupling is added to the collinear state by second variation. In r²SCAN the spin moments within atomic spheres are Sc1 −0.60, Sc2 −0.59, Fe1 2.53, Fe2 2.51, Ga −0.12 μB. The magnetic atoms are taken to be those of Fe1 and Fe2.", "The spins lie in the plane at right angles to c. Along c they cost 0.0126 meV per magnetic atom more, so K = −0.080 MJ/m³, to within about 0.014 from the k-points and how they are summed.", "In meV per magnetic atom, the energy along a less that along c is made of +0.0056 from spin–orbit coupling in second variation with smearing, +0.0004 from removing the smearing and −0.0186 from the dipolar fields between the atoms (without a sample's shape). Half the change in each element's spin–orbit energy is Sc −0.0035, Fe +0.0154, Ga −0.0074. That splits what two elements cause together equally between them, and would add up to the first part if second order were exact.", "Orbital moments are means over a site's atoms, projected on orthogonalised (Löwdin) atomic orbitals, in second variation, and positive where parallel to the atom's spin.", "As a magnet it has no easy axis, and so no magnetic hardness.", "The dipolar part is summed over the spin density of the run without spin–orbit coupling. It leaves out each atom's field on itself, taking an atom to be all the points that lie nearest to it. With touching spheres as the atoms, it would be −0.0166 meV per magnetic atom, in place of −0.0186.", "In its projected form, r²SCAN sees the spin density only along the direction that is being tested, so a tilt of the spins away from that direction has no exchange field. Symmetry lets the spins cant when they lie along some of these directions. The projected form leaves out the energy of that canting, which can exceed the whole anisotropy, and reverse its sign.", "The finest k-mesh has 2,048 points. The directions' energies are summed on it by tetrahedra, which have no smearing but converge more slowly with the k-mesh. The density, the spin and orbital moments and the elements' shares have a Gaussian smearing of 0.1 eV. The PAW data and the cutoff, of 561 eV, are the defaults of the DFT code."]}, "run_times": {"this_property": ["r²SCAN single point (12 atoms, 256 k-points, spin-polarised): 59 s on 4 vCPUs (Intel Xeon).", "NumPy and SciPy, dipolar sum over the spin density: 13 s on 4 vCPUs (Intel Xeon).", "r²SCAN single point with force-theorem magnetic anisotropy, continued from the converged state (12 atoms, 256 k-points, 2,048-point k-mesh for the non-self-consistent bands, spin-polarised): 11 min on 4 vCPUs (Intel Xeon).", "Together these used 49 vCPU-minutes."]}}